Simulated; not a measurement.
{"formula": "Bi2Te2S", "space_group": "R3m", "property": "dielectric response", "method": {"name": "r²SCAN perturbation theory for the field, and r²SCAN+rVV10 finite displacements for the vibrations, at 0 K", "program": "dft", "known_error": "In our tests of r²SCAN on salts of Pb or Bi, without spin–orbit coupling, the static permittivity was typically 17% from the measured one and up to 68% (12 crystals), and the electronic permittivity was typically 26% too low where it was over 10 (6 crystals)."}, "notes": ["r²SCAN can greatly overstate the polar distortion of a salt of Pb or Bi, and the frequencies and the static permittivity may then be well off.", "The indices and the reflectance, at normal incidence, hold well below the gap and above the vibrations, and the polarisability is by Clausius and Mossotti's relation. A single permittivity is a mean over directions, and the single index and the reflectance follow from the mean electronic permittivity. The principal indices are listed lowest first, and the birefringence is their spread.", "Tensors have x along a and y in the plane of a and b, and a Born tensor is that of the atom at its site's listed position, with a row for each direction of the field. An element's sites are numbered in the structure's order.", "The listed frequencies are harmonic, at Γ and transverse, with each degenerate set given once. Stability away from Γ wasn't calculated.", "The static permittivity is for a cell that keeps its shape, so it leaves out any part from a piezoelectric strain.", "The remaining notes are on the crystal's structure and ground state.", "Without spin–orbit coupling, the gap in r²SCAN+rVV10 of a compound of Pb, Bi or Po can be far wider than the real one, as it is in PbTe and Bi₂Te₃.", "With spin–orbit coupling a gap in r²SCAN+rVV10 is usually too narrow, so it needn't be nearer the real one than the gap without."], "caution": "Some of these results are doubtful; see the notes after them.", "structure": {"cell": {"a": 4.272, "c": 30.088}, "sites": [["Bi", "3a", 0, 0, 0], ["Bi", "3a", 0, 0, 0.1934], ["Te", "3a", 0, 0, 0.3917], ["Te", "3a", 0, 0, 0.5951], ["S", "3a", 0, 0, 0.8171]], "relaxed_in": "r²SCAN+rVV10", "starting_structure": "a calculated one from the Alexandria database"}, "values": {"static_permittivity": 80.1, "electronic_permittivity": 19.7, "ionic_permittivity": 60.4, "refractive_index": 4.44, "principal_refractive_indices": [3.704, 4.759, 4.759], "birefringence": 1.054, "reflectance_below_the_gap": 0.399, "electronic_polarisability_Å3_per_formula_unit": 32.6, "static_permittivity_tensor": [[111, 0, 0], [0, 111, 0], [0, 0, 19.0]], "electronic_permittivity_tensor": [[22.6, 0, 0], [0, 22.6, 0], [0, 0, 13.7]], "born_charges_e": [{"site": "Bi1", "mean": 4.88, "tensor": [[6.01, 0, 0], [0, 6.01, 0], [0, 0, 2.62]]}, {"site": "Bi2", "mean": 6.35, "tensor": [[8.01, 0, 0], [0, 8.01, 0], [0, 0, 3.04]]}, {"site": "Te1", "mean": -2.24, "tensor": [[-3.33, 0, 0], [0, -3.33, 0], [0, 0, -0.08]]}, {"site": "Te2", "mean": -4.37, "tensor": [[-4.81, 0, 0], [0, -4.81, 0], [0, 0, -3.5]]}, {"site": "S", "mean": -4.62, "tensor": [[-5.89, 0, 0], [0, -5.89, 0], [0, 0, -2.07]]}], "infrared_active_frequencies_cm-1": [40, 64, 68, 110, 121, 153, 173, 208], "permittivity_that_each_adds": [1.87, 50.5, 0.4, 1.21, 0.87, 0.18, 5.05, 0.3], "other_optical_frequencies_cm-1": [], "highest_polar_longitudinal_frequency_cm-1": 216}, "ground_state": {"method": "r²SCAN+rVV10", "program": "dft", "energy_above_hull_meV_per_atom": 51, "magnetic_order": "none"}, "notes_on_the_results": {"notes": ["The least direct gap is only 1.10 eV in r²SCAN+rVV10, whose gaps are usually too narrow, and spin–orbit coupling is left out, so the electronic permittivity and the figures that follow from it may be far off.", "Of the 60.4 that the ions add to the mean permittivity, 50.5 comes from the vibration at 64 cm⁻¹ (kinetic energy 61% Te and 34% Bi) and 5.05 from that at 173 cm⁻¹ (87% S). The lowest vibration that adds 0.1 or more is at 40 cm⁻¹ (83% Bi and 15% Te), and adds 1.87. The polar vibrations' mean frequency, weighted by what each adds and taken over inverse squares, is 66 cm⁻¹.", "The lowest optical vibration's kinetic energy is 83% Bi and 15% Te, and the highest one's 86% S and 12% Bi.", "Spin–orbit coupling closes the gap in r²SCAN+rVV10, so these values, which leave it out, may be far off.", "The remaining notes are on the crystal's structure and ground state.", "The crystal lies 51 meV per atom above another structure of this formula, a measured one (COD 9012420) in space group R-3m."]}, "run_times": {"this_property": ["r²SCAN+rVV10 finite-difference Γ-point phonons with their ground state (5 atoms, 169 k-points): 34 s on 16 vCPUs (AMD EPYC).", "r²SCAN DFPT permittivity and Born charges with their ground state (5 atoms, 169 k-points, 800-point k-mesh for the density and further k-points of its own for the field's response): 82 s on 16 vCPUs (AMD EPYC).", "Together these used 31 vCPU-minutes."]}}